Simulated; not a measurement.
{"formula": "RbAsF6", "space_group": "R-3", "property": "lattice thermal conductivity", "of": {"temperature_K": 300}, "method": {"name": "the phonons' Boltzmann equation with three-phonon, four-phonon and isotope scattering, and wave-like tunnelling between branches, on forces from r²SCAN", "program": "The DFT code, phono3py 4.13 and FourPhonon 1.3, with our own scripts for the force constants", "known_error": "In our tests near 300 K, some in PBEsol, crystals that were too anharmonic for this method or had imaginary modes came out at 0.3 to 4 times the measured value."}, "notes": ["The crystal is taken as perfectly ordered, and any mixing of its elements on one kind of site, as in a solid solution, would usually lower the conductivity, and greatly if their masses differ widely.", "Wavevectors q are in the reciprocal axes of the conventional cell.", "The remaining notes are on the crystal's structure and ground state.", "The gap of a halide in r²SCAN is typically 25 to 35% too narrow, by our tests."], "caution": "Some of these results are doubtful; see the notes after them.", "structure": {"cell": {"a": 7.459, "c": 7.481}, "sites": [["Rb", "3a", 0, 0, 0], ["As", "3b", 0, 0, 0.5], ["F", "18f", 0.0612, 0.2126, 0.6357]], "relaxed_in": "r²SCAN", "starting_structure": "a calculated one from the Materials Project"}, "values": {"conductivity_W_per_m_K": null}, "ground_state": {"method": "r²SCAN", "program": "dft", "energy_above_hull_meV_per_atom": 0, "magnetic_order": "none"}, "notes_on_the_results": {"notes": ["The conductivity isn't settled, since at 300 K the calculated widths of its phonons are on average 13.5% of their frequencies, and we trust this perturbation theory only up to 8%. Without four-phonon scattering, whose calculated rates are unsure once they are so high, the mean width would be 1.3%. The fitted force constants give no imaginary phonon.", "The solution itself came to 0.74 W/(m K), as a mean over directions. That and the figures below may be far off, and count as no values. In our tests, crystals that were too anharmonic mostly came out at 0.4 to 0.9 times their measured conductivities, but CuI at 4 times. The force constants were fitted to the forces in 170 randomly displaced supercells, with Born charges found by perturbation theory with r²SCAN.", "By direction, the solution came to 0.64 W/(m K) in the plane of a and b, and 0.94 along c.", "The heat capacity is 2.19 MJ/(m³ K). In displacements as large as classical thermal motion's, the cubic forces are 15% of the harmonic ones. The strongest bonds set that figure, which says little of a loosely held atom. Over all the modes, most of which carry little heat, the phonons' widths are on average 13.5% of their frequencies, and would be 1.3% without four-phonon scattering. Four-phonon collisions make 52% of the scattering of those that carry the heat.", "Half of the heat is carried by phonons below 42 cm⁻¹, and nine tenths below 388, in a spectrum that reaches 727 and whose widest gap runs from 416 to 558. Half is carried by free paths of over 3.1 nm, in modes that hold 3.6% of the heat capacity. Half is carried by phonons that are faster than 1.6 km/s, and half by those that live longer than 2.5 ps. These medians follow whichever modes still carry the heat, so more scattering can raise them.", "By frequency, in steps of 50 cm⁻¹ from zero, the shares of the heat are 62, 14, 0, 0, 0, 0, 0, 18 and 4%, with 2% above 450. By branch, counted from the lowest at each wavevector, the first 6 carry 34, 19, 18, 3, 1 and 0%, and the other 18 together 26%.", "These are the 8 modes with the largest shares of the heat on this mesh of 1,029 wavevectors, each with its number of equivalent wavevectors, its frequency, speed and lifetime, and their joint share: branch 3 at q = (1/7, 0, 0), ×6, 22 cm⁻¹, 3.0 km/s, 3.8 ps, 2.4%; branch 1 at q = (1/7, 0, 0), ×6, 8 cm⁻¹, 1.1 km/s, 26 ps, 2.4%; branch 3 at q = (1/7, 0, 1/7), ×6, 27 cm⁻¹, 2.7 km/s, 4.5 ps, 1.9%; branch 2 at q = (1/7, 0, 0), ×6, 14 cm⁻¹, 1.9 km/s, 6.3 ps, 1.6%; branch 3 at q = (0, 1/7, 1/7), ×6, 25 cm⁻¹, 2.5 km/s, 3.9 ps, 1.4%; branch 3 at q = (0, 0, 1/7), ×2, 20 cm⁻¹, 3.1 km/s, 4.8 ps, 1.0%; branch 3 at q = (1/7, 1/7, 0), ×6, 38 cm⁻¹, 2.8 km/s, 2.6 ps, 1.0%; branch 1 at q = (0, 1/7, 1/7), ×6, 17 cm⁻¹, 1.8 km/s, 5.2 ps, 1.0%. The modes nearest Γ also stand for the longer waves that the mesh misses, so their shares, and those of the lowest frequencies, depend on the mesh. The four-phonon rates are sampled at random, so the lifetime and share of a mode that is scattered mostly that way can be far off.", "It would be the same with one isotope of each element, and 1% higher by relaxation times. Tunnelling between modes gives 29% of it, or 0.22 W/(m K), which is left out of the shares of the heat above. Our own correction for the longest sound waves, which phono3py's mesh samples poorly, gives 5% of the conductivity. In grains of 100 nm, whose walls scatter every phonon, it is 0.72 W/(m K), or 97% as much. That includes 0.22 W/(m K) of tunnelling, which was calculated again with the walls' scattering added to the modes' widths. Of the heat in those grains, tunnelling aside, half is carried below 43 cm⁻¹ and nine tenths below 388, and the lowest three branches carry 69%. With tunnelling, the conductivity within such a grain is 0.62 W/(m K) along a, 0.62 along b and 0.91 along c. Tunnelling isn't calculated again for the mean value with one isotope of each element, but is held at 0.22 W/(m K). No value is given without four-phonon scattering, since it came out over three times as high or unphysical, as can happen where a mode has almost no three-phonon decay on the mesh.", "By the fitted force constants, the lowest optical mode at Γ is 68 cm⁻¹, moving the atoms mostly perpendicular to c, with 100% of its kinetic energy on F; and the lowest mode of the waves that double the cell, at q = (0, 1/2, 1), is 32 cm⁻¹, moving the atoms mostly along c, with 41% of its kinetic energy on F, 32% on Rb and 27% on As. Under 40 cm⁻¹ the fit can be off by tens of cm⁻¹, and can hide a weak instability. A mode can be low because its atoms are heavy, so these shares needn't show which atom is held most loosely.", "At 300 K its phonons are strongly damped. Heat then also shifts their frequencies, which is left out, and can change the value by a third or more.", "A separate calculation of its harmonic spectrum, by frozen waves, found no imaginary mode at its own wavevectors."]}, "run_times": {"this_property": ["Drawing of randomly displaced supercells: 1 s on 4 vCPUs (AMD EPYC).", "r²SCAN single point, 172 runs: from 5 s (32 atoms, 4 k-points) to 25 s (32 atoms, 12 k-points) on 4 vCPUs (AMD EPYC), summing to 39 min.", "r²SCAN single point, 2 runs (40 atoms, 12 k-points): 8 to 11 s each on 16 vCPUs (AMD EPYC).", "r²SCAN DFPT permittivity and Born charges with their ground state (8 atoms, 81 k-points, further k-points of its own for the field's response): 6 s on 16 vCPUs (AMD EPYC).", "phono3py and FourPhonon, phonon Boltzmann transport with three-phonon scattering and randomly sampled four-phonon processes, after a fit of force constants to given forces (8 atoms, 1,029 three-phonon q-points): 2.0 min on 16 vCPUs (Intel Xeon).", "Together these used 3.2 vCPU-hours."]}}